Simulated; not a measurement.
{"formula": "RbZnBe3F9", "space_group": "P-6c2", "property": "phonon spectrum", "method": {"name": "harmonic phonons by finite displacements in r²SCAN", "program": "The DFT code for the forces and phonopy 4.13 for the interpolation, with our own scripts for the force constants and sums", "known_error": "In our tests of r²SCAN on insulators without moments, the highest optical frequency at Γ, without any longitudinal shift, was typically 1.3% from the measured one (91 crystals) and the entropy at 298 K 1.2% (62), with nine in ten within about 6 and 4%, but one soft polar mode was 30% too low."}, "notes": ["The force constants are from frozen waves at 4 distinct wavevectors, on a superlattice that is at least 13 Å across.", "The LO–TO splitting is from Born charges and ε∞ found by perturbation theory with r²SCAN.", "The sums over the modes are given whether or not the crystal survives to each temperature, and leave out anharmonicity and thermal expansion.", "An instability between the calculated wavevectors could be missed, as could a weak one to a uniform strain.", "The Debye temperature is that of a Debye spectrum with the same mean frequency, and can lie far from the usual one, which rests on the sound waves.", "The dispersion's lines are in the reciprocal axes of the conventional cell, and run from Γ up to the wave that doubles the primitive cell. A point with * is interpolated, which is least sure for the lowest branches, and can make a real mode imaginary. At ζ = 0 the longitudinal modes have their shift for that direction.", "The remaining notes are on the crystal's structure and ground state.", "The gap of a halide in r²SCAN is typically 25 to 35% too narrow, by our tests."], "values": {"has_imaginary_modes": false, "highest_frequency_cm-1": 993, "optical_frequencies_at_gamma_cm-1": [53, 55, 55, 55, 72, 72, 85, 101, 101, 103, 103, 111, 111, 118, 138, 139, 139, 144, 144, 168, 168, 168, 177, 177, 187, 188, 201, 204, 204, 227, 227, 258, 262, 262, 262, 264, 264, 270, 279, 279, 280, 285, 285, 348, 348, 369, 369, 375, 375, 406, 407, 410, 410, 416, 421, 431, 457, 507, 519, 591, 591, 603, 603, 673, 673, 734, 734, 744, 744, 823, 823, 833, 833, 837, 837, 859, 859, 860, 879, 898, 993], "frequencies_at_zone_boundary_cm-1": {"M": [19, 40, 46, 51, 54, 62, 62, 64, 76, 77, 87, 100, 116, 116, 124, 126, 128, 135, 136, 141, 142, 149, 150, 161, 170, 172, 180, 181, 183, 191, 198, 200, 209, 218, 226, 255, 260, 261, 268, 276, 277, 279, 285, 286, 301, 312, 360, 375, 375, 382, 386, 389, 405, 406, 410, 410, 411, 423, 426, 442, 484, 497, 594, 594, 601, 613, 671, 672, 740, 748, 774, 803, 812, 830, 840, 841, 852, 853, 863, 872, 884, 886, 899, 940], "L": [40, 40, 54, 54, 68, 68, 73, 73, 93, 93, 101, 101, 104, 104, 109, 109, 116, 116, 139, 139, 143, 143, 154, 154, 169, 169, 183, 183, 195, 195, 204, 204, 216, 216, 245, 245, 256, 256, 270, 270, 276, 276, 286, 286, 304, 304, 363, 363, 383, 383, 391, 391, 406, 406, 409, 409, 416, 416, 430, 430, 493, 493, 596, 596, 605, 605, 671, 671, 744, 744, 790, 790, 814, 814, 836, 836, 851, 851, 870, 870, 893, 893, 921, 921], "A": [48, 48, 48, 48, 55, 55, 82, 82, 82, 82, 90, 90, 102, 102, 110, 110, 110, 110, 137, 137, 137, 137, 175, 175, 175, 175, 178, 178, 216, 216, 216, 216, 218, 218, 258, 258, 258, 258, 259, 259, 280, 280, 286, 286, 286, 286, 354, 354, 354, 354, 397, 397, 397, 397, 406, 406, 418, 418, 444, 444, 514, 514, 597, 597, 597, 597, 673, 673, 738, 738, 738, 738, 827, 827, 827, 827, 850, 850, 850, 850, 888, 888, 989, 989]}, "dispersion_cm-1": {"(ζ, 0, 0)": {"ζ = 0": [0, 0, 0, 53, 55, 55, 55, 72, 72, 85, 101, 103, 103, 105, 111, 116, 118, 138, 139, 139, 144, 144, 168, 168, 168, 177, 183, 187, 188, 201, 204, 204, 227, 234, 258, 262, 262, 262, 264, 264, 270, 279, 279, 280, 285, 300, 348, 357, 369, 369, 375, 375, 406, 407, 410, 410, 416, 421, 431, 457, 507, 519, 591, 594, 603, 608, 673, 673, 734, 735, 744, 811, 823, 832, 833, 837, 837, 859, 859, 860, 879, 886, 898, 993], "ζ = 1/4*": [34, 36, 38, 53, 54, 58, 59, 66, 70, 92, 97, 97, 97, 113, 115, 118, 124, 131, 132, 137, 144, 148, 163, 169, 173, 176, 177, 186, 190, 192, 203, 203, 217, 226, 232, 254, 259, 261, 270, 277, 278, 280, 283, 284, 294, 303, 358, 361, 372, 378, 379, 382, 406, 407, 410, 414, 416, 416, 428, 451, 494, 509, 593, 594, 601, 611, 672, 672, 737, 745, 757, 807, 822, 827, 839, 839, 839, 856, 861, 869, 882, 883, 898, 968], "ζ = 1/2": [19, 40, 46, 51, 54, 62, 62, 64, 76, 77, 87, 100, 116, 116, 124, 126, 128, 135, 136, 141, 142, 149, 150, 161, 170, 172, 180, 181, 183, 191, 198, 200, 209, 218, 226, 255, 260, 261, 268, 276, 277, 279, 285, 286, 301, 312, 360, 375, 375, 382, 386, 389, 405, 406, 410, 410, 411, 423, 426, 442, 484, 497, 594, 594, 601, 613, 671, 672, 740, 748, 774, 803, 812, 830, 840, 841, 852, 853, 863, 872, 884, 886, 899, 940]}, "(ζ, ζ, 0)": {"ζ = 0": [0, 0, 0, 53, 55, 55, 55, 72, 72, 85, 101, 103, 103, 105, 111, 116, 118, 138, 139, 139, 144, 144, 168, 168, 168, 177, 183, 187, 188, 201, 204, 204, 227, 234, 258, 262, 262, 262, 264, 264, 270, 279, 279, 280, 285, 300, 348, 357, 369, 369, 375, 375, 406, 407, 410, 410, 416, 421, 431, 457, 507, 519, 591, 594, 603, 608, 673, 673, 734, 735, 744, 811, 823, 832, 833, 837, 837, 859, 859, 860, 879, 886, 898, 993], "ζ = 1/3*": [17, 44, 51, 52, 54, 57, 59, 74, 76, 81, 82, 108, 112, 115, 122, 126, 131, 132, 133, 136, 142, 145, 161, 161, 165, 175, 175, 182, 185, 192, 194, 202, 205, 220, 227, 246, 259, 267, 274, 275, 276, 279, 280, 291, 306, 309, 359, 367, 382, 386, 388, 403, 406, 406, 408, 408, 411, 413, 427, 441, 476, 503, 590, 596, 603, 614, 671, 672, 744, 753, 771, 799, 809, 832, 836, 846, 852, 866, 866, 871, 879, 887, 894, 935], "ζ = 1/2": [19, 40, 46, 51, 54, 62, 62, 64, 76, 77, 87, 100, 116, 116, 124, 126, 128, 135, 136, 141, 142, 149, 150, 161, 170, 172, 180, 181, 183, 191, 198, 200, 209, 218, 226, 255, 260, 261, 268, 276, 277, 279, 285, 286, 301, 312, 360, 375, 375, 382, 386, 389, 405, 406, 410, 410, 411, 423, 426, 442, 484, 497, 594, 594, 601, 613, 671, 672, 740, 748, 774, 803, 812, 830, 840, 841, 852, 853, 863, 872, 884, 886, 899, 940]}, "(0, 0, ζ)": {"ζ = 0": [0, 0, 0, 53, 55, 55, 62, 72, 72, 86, 101, 101, 103, 103, 111, 111, 118, 138, 139, 139, 144, 144, 168, 168, 168, 177, 177, 187, 201, 204, 204, 225, 227, 227, 258, 262, 262, 262, 264, 264, 279, 279, 279, 280, 285, 285, 348, 348, 369, 369, 375, 375, 406, 407, 410, 410, 416, 421, 433, 457, 507, 519, 591, 591, 603, 603, 673, 673, 734, 734, 744, 744, 823, 823, 833, 833, 837, 837, 859, 859, 879, 898, 984, 993], "ζ = 1/4*": [24, 24, 42, 54, 61, 61, 64, 70, 70, 90, 97, 97, 106, 106, 108, 108, 113, 123, 137, 137, 144, 144, 169, 169, 172, 177, 177, 184, 207, 207, 207, 224, 224, 224, 258, 260, 260, 261, 261, 261, 279, 280, 282, 282, 286, 286, 349, 349, 361, 361, 385, 385, 406, 406, 406, 407, 416, 420, 436, 453, 509, 518, 593, 593, 601, 601, 673, 673, 735, 735, 742, 742, 824, 824, 830, 830, 843, 843, 857, 857, 882, 895, 986, 992], "ζ = 1/2": [48, 48, 48, 48, 55, 55, 82, 82, 82, 82, 90, 90, 102, 102, 110, 110, 110, 110, 137, 137, 137, 137, 175, 175, 175, 175, 178, 178, 216, 216, 216, 216, 218, 218, 258, 258, 258, 258, 259, 259, 280, 280, 286, 286, 286, 286, 354, 354, 354, 354, 397, 397, 397, 397, 406, 406, 418, 418, 444, 444, 514, 514, 597, 597, 597, 597, 673, 673, 738, 738, 738, 738, 827, 827, 827, 827, 850, 850, 850, 850, 888, 888, 989, 989]}}, "density_of_states": {"bin_width_cm-1": 50, "percent_of_modes": [4, 11, 12, 10, 6, 11, 2, 7, 9, 2, 1, 3, 2, 2, 2, 2, 6, 6, 1, 1]}, "mean_frequency_cm-1": 373, "mean_frequency_by_element_cm-1": {"Rb": 77, "Zn": 191, "Be": 710, "F": 314}, "debye_temperature_of_the_mean_frequency_K": 716, "widest_gap_cm-1": 71, "branch_groups": [{"branches": 46, "range_cm-1": [0, 312], "kinetic_energy_percent": {"F": 71, "Rb": 13, "Zn": 12}}, {"branches": 14, "range_cm-1": [348, 457], "kinetic_energy_percent": {"F": 84, "Be": 12}}, {"branches": 2, "range_cm-1": [476, 519], "kinetic_energy_percent": {"F": 81, "Be": 15}}, {"branches": 4, "range_cm-1": [590, 614], "kinetic_energy_percent": {"F": 91}}, {"branches": 2, "range_cm-1": [671, 673], "kinetic_energy_percent": {"Be": 61, "F": 39}}, {"branches": 16, "range_cm-1": [734, 993], "kinetic_energy_percent": {"Be": 79, "F": 21}}], "zero_point_energy_meV_per_atom": 69.4, "vibrational_free_energy_meV_per_atom": {"50 K": 69, "100 K": 66, "200 K": 55, "298 K": 35, "600 K": -59, "1000 K": -239}, "vibrational_entropy_J_per_K_mol_atoms": {"50 K": 2.5, "100 K": 7.1, "200 K": 15.6, "298 K": 22.3, "600 K": 36.9, "1000 K": 48.9}, "isochoric_heat_capacity_J_per_K_mol_atoms": {"50 K": 4.4, "100 K": 9.2, "200 K": 15.2, "298 K": 18.6, "600 K": 22.7, "1000 K": 24.1}, "isochoric_specific_heat_at_298_K_J_per_g_K": 0.745, "mean_on_site_force_constant_N_per_m": {"Rb": 38, "Zn": 186, "Be": 297, "F": 156}, "rms_displacement_along_one_axis_at_298_K_Å": {"Rb": 0.16, "Zn": 0.103, "Be": 0.104, "F": 0.142}, "rms_displacement_along_one_axis_at_0_K_Å": {"Rb": 0.056, "Zn": 0.044, "Be": 0.062, "F": 0.069}, "rms_displacement_by_axis_at_298_K_Å": {"Rb": {"c": 0.204, "perpendicular to c": 0.134}, "Zn": {"c": 0.098, "perpendicular to c": 0.105}, "Be": {"c": 0.112, "perpendicular to c": 0.1}, "F": {"c": 0.157, "perpendicular to c": 0.134}}}, "structure": {"cell": {"a": 6.675, "c": 9.674}, "sites": [["Rb", "2a", 0, 0, 0], ["Zn", "2c", "1/3", "2/3", 0], ["Be", "6k", 0.4561, 0.0559, 0.25], ["F", "6k", 0.4249, 0.2766, 0.25], ["F", "12l", 0.0817, 0.4213, 0.1192]], "relaxed_in": "r²SCAN", "starting_structure": "a calculated one from the Materials Project"}, "ground_state": {"method": "r²SCAN", "program": "dft", "energy_above_hull_meV_per_atom": 0, "magnetic_order": "none"}, "notes_on_the_results": {"notes": ["The optical frequencies at Γ are without the shift of the longitudinal modes, which takes none above the highest.", "The zone's boundary is listed only where a wave doubles the cell. The softest mode there has 53% of its kinetic energy on Rb and 43% on F. Rb moves furthest."]}, "run_times": {"this_property": ["r²SCAN single point (28 atoms, 48 k-points): 25 s on 4 vCPUs (AMD EPYC).", "r²SCAN single point, 71 runs: from 9 s (28 atoms, 48 k-points) to 30 s (56 atoms, 24 k-points) on 16 vCPUs (AMD EPYC), summing to 21 min.", "r²SCAN DFPT permittivity and Born charges with their ground state (28 atoms, 48 k-points, further k-points of its own for the field's response): 19 s on 16 vCPUs (AMD EPYC).", "phonopy, phonon spectrum and thermal properties from given force constants (28 atoms): 4 s on 4 vCPUs (AMD EPYC).", "phonopy, phonon density of states from given force constants (28 atoms): 4 s on 4 vCPUs (AMD EPYC).", "phonopy, phonon dispersion from given force constants (28 atoms): 3 s on 4 vCPUs (AMD EPYC).", "Together these used 5.8 vCPU-hours."]}}